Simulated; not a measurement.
{"formula": "Na4MgGe2Se6", "space_group": "C2", "property": "electronic permittivity and Born charges", "method": {"name": "HSE06 perturbation theory, with the ions held, on the structure from r²SCAN", "program": "dft", "known_error": "In our tests of HSE06 on 19 crystals without moments, the electronic permittivity was typically 2% from the measured one, and at worst 35% too low."}, "notes": ["The indices and the reflectance, at normal incidence, hold well below the gap and above the vibrations, and the polarisability is by Clausius and Mossotti's relation. A single permittivity is a mean over directions, and the single index and the reflectance follow from the mean electronic permittivity. The principal indices are listed lowest first, and the birefringence is their spread.", "Tensors have x along a and y in the plane of a and b, and a Born tensor is that of the atom at its site's listed position, with a row for each direction of the field. An element's sites are numbered in the structure's order.", "The structure's stability wasn't tested in HSE06.", "The remaining notes are on the crystal's structure and ground state.", "The gap in r²SCAN is typically 20 to 30% too narrow, by our tests."], "structure": {"cell": {"a": 7.74, "b": 11.987, "c": 7.103, "beta": 106.85}, "sites": [["Na", "2a", 0, 0, 0], ["Na", "2a", 0, 0.3093, 0], ["Na", "2a", 0, 0.6753, 0], ["Na", "2b", 0, 0.8465, 0.5], ["Mg", "2b", 0, 0.485, 0.5], ["Ge", "4c", 0.1627, 0.1617, 0.5562], ["Se", "4c", 0.2255, 0.504, 0.2507], ["Se", "4c", 0.2292, 0.6507, 0.7207], ["Se", "4c", 0.2326, 0.3313, 0.7354]], "relaxed_in": "r²SCAN", "starting_structure": "a calculated one from the Materials Project"}, "values": {"electronic_permittivity": 5.01, "refractive_index": 2.24, "principal_refractive_indices": [2.168, 2.24, 2.307], "birefringence": 0.14, "reflectance_below_the_gap": 0.146, "electronic_polarisability_Å3_per_formula_unit": 43.1, "electronic_permittivity_tensor": [[5.0, 0, -0.08], [0, 5.32, 0], [-0.08, 0, 4.72]], "born_charges_e": [{"site": "Na1", "mean": 1.36, "tensor": [[1.2, 0, 0.03], [0, 1.22, 0], [0.11, 0, 1.64]]}, {"site": "Na2", "mean": 1.34, "tensor": [[1.03, 0, 0.03], [0, 1.34, 0], [0.07, 0, 1.64]]}, {"site": "Na3", "mean": 1.26, "tensor": [[1.39, 0, -0.05], [0, 0.75, 0], [-0.06, 0, 1.64]]}, {"site": "Na4", "mean": 1.08, "tensor": [[1.32, 0, 0.03], [0, 1.32, 0], [0, 0, 0.58]]}, {"site": "Mg", "mean": 2.24, "tensor": [[2.7, 0, 0.1], [0, 2.69, 0], [-0.08, 0, 1.33]]}, {"site": "Ge", "mean": 1.93, "tensor": [[1.78, -0.41, -0.22], [-0.31, 2.37, 0.24], [-0.2, -0.02, 1.65]]}, {"site": "Se1", "mean": -1.87, "tensor": [[-1.84, -0.43, -0.06], [-0.36, -2.12, -0.44], [0.06, -0.54, -1.64]]}, {"site": "Se2", "mean": -1.85, "tensor": [[-2.13, -0.23, 0.51], [-0.19, -1.6, -0.02], [0.36, -0.12, -1.81]]}, {"site": "Se3", "mean": -1.85, "tensor": [[-1.62, -0.08, -0.31], [0.12, -2.31, -0.35], [-0.23, -0.37, -1.62]]}]}, "ground_state": {"method": "r²SCAN", "program": "dft", "energy_above_hull_meV_per_atom": 0, "magnetic_order": "none"}, "run_times": {"this_property": ["HSE06 single point (13 atoms, 18 k-points): 24 s on 16 vCPUs (AMD EPYC).", "HSE06 DFPT permittivity and Born charges with their ground state (13 atoms, 18 k-points, further k-points of its own for the field's response): 4.4 min on 16 vCPUs (AMD EPYC).", "Together these used 76 vCPU-minutes."]}}